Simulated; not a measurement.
{"formula": "YZrNi2P2", "space_group": "P6_3/mmc", "property": "optical response and colour of a metal", "method": {"name": "r²SCAN", "program": "dft", "known_error": "In our tests on 21 metals, its reflectance near 633 nm missed the measured one by 4 percentage points in the median, but by 19 to 28 in copper, TiN and AuAl₂, and in an earlier test by 38 in VN."}, "notes": ["The spectrum is that of independent particles, without local fields or spin–orbit coupling. The free electrons' damping isn't calculated, but taken as 0.1 eV. The transitions between bands are smeared by 0.1 eV, and their lifetimes, which would smooth peaks and dips, are left out.", "A reflectance is a flat surface's at normal incidence, and the colour is that of its mirror reflection in daylight. They and ε are means over polarisations. The film is free-standing and has that mean ε, and the sunlight is AM1.5G. The sphere is far smaller than the wavelength, and a value for a range is a mean over photon energy. The dip is the lowest clear local minimum from 390 to 750 nm, and its place is only rough.", "The lowest plasmon is taken as the first energy at which ε₁ rises through zero with an ε₂ under 2, or under 5 if that zero is sharp. The strongest peak of energy loss can lie far higher. Over 8 eV ε₁ often grazes zero, so the plasmon can be many eV wide, and another zero could have counted. Its energy hasn't been tested against measurement."], "values": {"unscreened_plasma_energy_of_free_electrons_eV": 3.17, "least_unscreened_plasma_energy_over_polarisations_eV": 2.8, "polarisation_of_plasmon_and_onset": "across c", "lowest_plasmon_eV": 17.91, "interband_onset_eV": null, "reflectance_percent": {"450 nm": 41, "550 nm": 35, "633 nm": 43, "650 nm": 45}, "permittivity_at_633_nm": {"ε1": 2.8, "ε2": 14}, "dip_in_reflectance": {"wavelength_nm": 550, "reflectance_percent": 35}, "interband_ε2": {"0.5 eV": 4.3, "0.75 eV": 21, "1 eV": 27, "1.25 eV": 19, "1.5 eV": 12, "2 eV": 13, "3 eV": 11, "5 eV": 10}, "colour_CIELAB": {"L*": 68, "a*": 5, "b*": -4, "C*": 6}, "sunlight_absorbed_by_an_opaque_piece_percent": 54, "daylight_through_a_10_nm_film_percent": 38, "width_of_hyperbolic_range_eV": 0.07, "absorption_of_a_small_sphere_in_water_um2_per_um3": {"400 to 700 nm": 14, "700 to 1350 nm": 6.1}, "mean_interband_ε2_from_800_to_2500_nm": 18}, "structure": {"cell": {"a": 3.832, "c": 14.857}, "sites": [["Y", "2a", 0, 0, 0], ["Zr", "2b", 0, 0, 0.25], ["Ni", "4f", "1/3", "2/3", 0.1451], ["P", "4f", "1/3", "2/3", 0.6265]], "relaxed_in": "r²SCAN", "starting_structure": "a calculated one, made by putting other elements into a structure from the Materials Project or the Crystallography Open Database and relaxing it with the learned potential PET-OMat"}, "ground_state": {"method": "r²SCAN", "program": "dft", "energy_above_hull_meV_per_atom": 0, "magnetic_order": "none"}, "notes_on_the_results": {"notes": ["The free electrons' plasma energy is 3.17 eV (3.3 across c and 2.8 along c). The plasmon is given for light polarised across c, where the crystal conducts best. That polarisation's ε₁ first rises through zero at 0.65 eV, but with an ε₂ of 8.9 that is too damped to count as a plasmon. The lowest zero that is sharp, or has little loss, is the plasmon at 17.91 eV.", "Up to 8 eV, the mean ε₂ of the transitions between bands has local peaks of 27 at 1.0 eV, 18 at 1.8 eV and 14 at 2.6 eV. For light polarised across c, the ε₂ of the transitions between bands is already over 1 at 0.3 eV, the lowest energy that is looked at, so no onset is given. A clear window, in which it stays under 1 just above the plasmon, is looked for only where the plasmon lies under 5 eV.", "At 633 nm, by axis, ε is 2.7 + 17i across c and 3.0 + 7.4i along c. Depending on the polarisation, it reflects 49% across c and 31% along c, a contrast of 17 points by the unrounded values.", "Between 0.5 and 5 eV, a small sphere of it in water absorbs with its most prominent peak at 2.12 eV, where its cross-section for each volume is 13 μm² per μm³ and ε is 3.3 + 12i for the polarisation that absorbs most. By 5 eV that cross-section has risen further, to 38. The sphere's plasmon needs ε₁ near −3.5 and a small ε₂.", "From 0.48 eV to 0.55 eV the crystal is hyperbolic: ε₁ is negative for one polarisation and positive for another, and in both larger in size than ε₂. The loss matters least at 0.50 eV, where ε is −20 + 13i across c and 17 + 11i along c. Its lower end is set by the positive ε₁, and just beyond it ε is 10 + 11i along c. Its upper end is set by the negative ε₁, and just beyond it ε is −10 + 10i across c."]}, "run_times": {"this_property": ["r²SCAN single point with independent-particle optics (12 atoms, 363 k-points, 98 empty bands, k·p interpolation between the k-points): 25 min on 4 vCPUs (AMD EPYC)."]}}